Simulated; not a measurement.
{"formula": "Pb2BiFeO6", "space_group": "C2/m", "property": "band gap", "method": {"name": "HSE06, without phonons or spin–orbit coupling, but for the values that name the coupling", "program": "dft", "known_error": "In our tests on 44 magnetic insulators of 3d metals, HSE06 missed the measured gap, mostly an edge of absorption, by 0.7 eV on average, and was usually too wide."}, "notes": ["Whether the gap is direct is judged in the zone of the magnetic cell, which is twice as large as the crystal's primitive cell and folds its bands.", "That is with the moments along c, and is only an estimate, since a magnet's band edges may be other states in the two methods.", "The remaining notes are on the crystal's structure and ground state.", "r²SCAN+U can choose the wrong magnetic order, or give one to a crystal that really has none."], "values": {"band_gap_eV": 1.9, "gap_type": "indirect", "least_direct_gap_eV": 2.01, "band_gap_with_spin_orbit_eV": 1.9, "sizes_of_the_largest_moments_within_atomic_spheres_μB": {"Fe": 3.98}}, "structure": {"cell": {"a": 9.884, "b": 5.762, "c": 5.838, "beta": 125.58}, "sites": [["Pb", "4i", 0.248, 0, 0.7291], ["Bi", "2a", 0, 0, 0], ["Fe", "2d", 0, 0.5, 0.5], ["O", "4i", 0.2571, 0, 0.1906], ["O", "8j", 0.0436, 0.2543, 0.2998]], "relaxed_in": "r²SCAN+U (U = 2.5 eV on Fe)", "starting_structure": "a calculated one from the Alexandria database"}, "ground_state": {"method": "r²SCAN+U", "program": "dft", "energy_above_hull_meV_per_atom": 90, "band_gap_eV": 1.12, "band_gap_with_spin_orbit_eV": 1.13, "magnetic_order": "antiferromagnetic"}, "notes_on_the_results": {"notes": ["Spin–orbit coupling doesn't change the gap in r²SCAN+U on this structure, and so is taken not to change HSE06's.", "The coupling changes the ground state's gap by at most a third, and on average narrows its direct gaps by under a third of the least one, so the bands are taken not to be inverted by it.", "The remaining notes are on the crystal's structure and ground state.", "The crystal's relaxation began in space group P2_1/c with 20 atoms in the primitive cell, and ended within 0.03 Å of the higher symmetry of space group C2/m."]}, "run_times": {"this_property": ["HSE06 single point with band energies (20 atoms, 36 k-points, bands at 8 k-points, spin-polarised): 2.1 min on 16 vCPUs (Intel Xeon)."]}}